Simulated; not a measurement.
{"formula": "Ta2VFe5B2", "space_group": "P4/mbm", "property": "orbital make-up of the electronic states", "method": {"name": "r²SCAN, with Löwdin's projections of the states", "program": "our DFT code", "known_error": "In our tests on 61 crystals, our DFT code and VASP agreed within 0.05 eV on a centre and 1 point on a share nine times in ten, but another choice of orbitals often changes a share by 10 to 60% of itself, and typically moves a centre by 0.1 eV, or by 0.3 for an early metal's d and 0.7 for a metal's p."}, "notes": ["Our DFT code projects the states on free atoms' orbitals, made orthogonal by Löwdin's method, and our own script averages over energy, so counts and shares are approximate.", "A shell's centre is the mean energy of the middle 80% of its filled states, over all its element's atoms, and its marks are the means around their 10% and 90% points. Its count includes its share of the bonds, so a formally empty shell has one too.", "Energies are from the Fermi level, and states are counted down to −12 eV, or −17 for Ta 5d, V 3d and B 2p. A shell may have gaps between its marks, so its centre is a mean and needn't be a level. Weight in a distant band can pull a mark far out, and the centre too.", "Densities of states are of both spins, and are converged to about 5%, except beside narrow peaks and in dips. Those at the Fermi level are averaged over about 0.1 eV, so beside a steep edge they take in its tail.", "The rest of the states lies in shells that aren't named, such as most elements' outer s, or in no orbital, as between the atoms. Most metals' empty p shells aren't projected on, so their neighbours' counts and shares take in part of that weight.", "These states are calculated without spin–orbit coupling, which would split Ta 5d.", "The remaining notes are on the crystal's structure and ground state.", "r²SCAN puts the magnetic metals Cr, Fe and Co too low in energy beside many of their compounds, so one that has been made can seem unstable, most of all where that element is among its competing phases.", "r²SCAN can give a metal moments that are too large, or that the real one lacks, and can choose the wrong order."], "caution": "The crystal's structure or ground state is in some doubt; see the notes after the results.", "values": {"filled_shells": {"Ta 5d": {"electrons_per_atom": 4.0, "centre_eV": -3.16, "lower_mark_eV": -6.1, "upper_mark_eV": -1.1}, "V 3d": {"electrons_per_atom": 3.9, "centre_eV": -2.49, "lower_mark_eV": -4.1, "upper_mark_eV": -1.1}, "Fe 3d": {"electrons_per_atom": 6.9, "centre_eV": -2.31, "lower_mark_eV": -4.6, "upper_mark_eV": -0.7}, "B 2p": {"electrons_per_atom": 2.7, "centre_eV": -4.45, "lower_mark_eV": -6.8, "upper_mark_eV": -1.8}}, "states_at_the_fermi_level_per_eV_per_atom": 0.32, "mean_states_per_eV_per_atom_in_ranges_from_the_fermi_level": {"−1.5 to 0 eV": 0.92, "−0.3 to 0 eV": 0.39, "0 to 0.3 eV": 0.29, "0 to 1.5 eV": 0.81}, "shares_at_the_fermi_level_percent": {"Fe 3d": 62, "Ta 5d": 14, "V 3d": 7, "B 2p": 5, "the rest": 12}, "states_at_the_fermi_level_per_eV_per_atom_of_its_element": {"Ta 5d": 0.23, "V 3d": 0.23, "Fe 3d": 0.4, "B 2p": 0.075}}, "structure": {"cell": {"a": 8.569, "c": 2.965}, "sites": [["Ta", "4g", 0.1761, 0.6761, 0], ["V", "2a", 0, 0, 0], ["Fe", "2c", 0, 0.5, 0.5], ["Fe", "8j", 0.068, 0.2164, 0.5], ["B", "4g", 0.38, 0.88, 0]], "relaxed_in": "r²SCAN", "starting_structure": "a calculated one from the Alexandria database"}, "ground_state": {"method": "r²SCAN", "program": "our DFT code", "energy_above_hull_meV_per_atom": 136, "magnetic_order": "ferrimagnetic", "kind_of_order_is_decided_in_this_method": false}, "notes_on_the_results": {"notes": ["Within 1.5 eV of the Fermi level the density of states, per eV and atom and averaged over about 0.1 eV, is highest (1.52) at the lower end of that range. Within 1.5 eV of the Fermi level it is lowest (0.29) at +0.15 eV.", "The remaining notes are on the crystal's structure and ground state.", "The magnetic order is undecided, since the lowest states are too close to rank with confidence."]}, "run_times": {"this_property": ["Our DFT code, r²SCAN single point with density of states (20 atoms, 192 k-points, 1,408-point k-mesh for the density of states, spin-polarised): 2.1 min on 16 vCPUs (AMD EPYC)."]}}